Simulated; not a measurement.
{"formula": "Hf2ON2", "space_group": "P1", "property": "point defect", "of": {"defect": "Si on N's site", "site": ["N", "1a", 0.9758, 0.2032, 0.9232]}, "method": {"name": "HSE06 supercell at one k-point, with the atoms held where r²SCAN left them after a search in PBEsol, and corrected for its size", "program": "VASP 6.6.1, with our DFT code for the band gap and the permittivities, and pydefect 0.10.1 for the correction"}, "notes": ["Charges from +3 to −1 were calculated, in a supercell of 80 atoms whose images lie 10.0 Å apart. There, at one mean-value k-point, away from Γ, VASP relaxed 17 defect structures with PBEsol, and then, with r²SCAN, the best at each charge that the defect held. A relaxation stops, often at its first step in the second functional, once it is predicted to gain under 4 meV more in the first or 8 meV in the second, and that gain is counted. One that runs out of steps may have up to 50 meV left. The size correction (after Kumagai and Oba) uses a static permittivity of 23 to 25 by axis. Of three sites it is on the one that is lowest at a charge of −1, by 0.73 and 1.13 eV in PBEsol. Its other charges were started only there, and on another site its levels may differ. Of the 16 sites that N has, only three were calculated.", "The remaining notes are on the crystal's structure and ground state.", "The gap in r²SCAN is typically 20 to 30% too narrow, by our tests."], "caution": "Some of these results are doubtful; see the notes after them.", "values": {"host_band_gap_eV": 3.17, "stable_charges": [3, 1, -1], "further_charges_may_be_stable": true, "transition_levels": [{"charges": "+3/+1", "above_valence_band_eV": 1.95, "below_conduction_band_eV": 1.22}, {"charges": "+1/-1", "above_valence_band_eV": 2.33, "below_conduction_band_eV": 0.84}]}, "structure": {"cell": {"a": 8.689, "b": 8.705, "c": 8.704, "alpha": 109.6, "beta": 109.45, "gamma": 109.24}, "sites": [["Hf", "1a", 0, 0, 0], ["Hf", "1a", 0.0036, 0.509, 0.5024], ["Hf", "1a", 0.0485, 0.2622, 0.7332], ["Hf", "1a", 0.2193, 0.4714, 0.1884], ["Hf", "1a", 0.2426, 0.21, 0.4716], ["Hf", "1a", 0.2614, 0.7278, 0.9696], ["Hf", "1a", 0.2842, 0.9717, 0.7633], ["Hf", "1a", 0.4716, 0.1842, 0.2251], ["Hf", "1a", 0.4976, 0.427, 0.9391], ["Hf", "1a", 0.5028, 0.9376, 0.4332], ["Hf", "1a", 0.5329, 0.755, 0.7152], ["Hf", "1a", 0.7135, 0.4679, 0.6879], ["Hf", "1a", 0.7543, 0.712, 0.4826], ["Hf", "1a", 0.7638, 0.2411, 0.983], ["Hf", "1a", 0.7929, 0.9817, 0.2628], ["Hf", "1a", 0.966, 0.6921, 0.2267], ["O", "1a", 0.2181, 0.737, 0.2147], ["O", "1a", 0.2675, 0.2728, 0.2509], ["O", "1a", 0.4764, 0.4942, 0.7071], ["O", "1a", 0.5198, 0.995, 0.7045], ["O", "1a", 0.7063, 0.6915, 0.2039], ["O", "1a", 0.7351, 0.9845, 0.0087], ["O", "1a", 0.7841, 0.9939, 0.5165], ["O", "1a", 0.9798, 0.4867, 0.7519], ["N", "1a", 0.0088, 0.2545, 0.4631], ["N", "1a", 0.023, 0.7732, 0.5079], ["N", "1a", 0.0232, 0.9498, 0.2317], ["N", "1a", 0.2067, 0.9504, 0.9643], ["N", "1a", 0.2442, 0.1803, 0.7019], ["N", "1a", 0.2885, 0.71, 0.7361], ["N", "1a", 0.2988, 0.4987, 0.9874], ["N", "1a", 0.4777, 0.6789, 0.4401], ["N", "1a", 0.4879, 0.1847, 0.4888], ["N", "1a", 0.5248, 0.9567, 0.2013], ["N", "1a", 0.5279, 0.2348, 0.0209], ["N", "1a", 0.7202, 0.4496, 0.4306], ["N", "1a", 0.7634, 0.4649, 0.9413], ["N", "1a", 0.7921, 0.7531, 0.7483], ["N", "1a", 0.9758, 0.2032, 0.9232], ["N", "1a", 0.9959, 0.4529, 0.2464]], "relaxed_in": "r²SCAN", "starting_structure": "a calculated one from the Materials Project"}, "ground_state": {"method": "r²SCAN", "program": "our DFT code", "energy_above_hull_meV_per_atom": 0, "magnetic_order": "none"}, "notes_on_the_results": {"notes": ["VASP then ran HSE06 on five of the defect's structures and on the perfect cell, with the atoms held. Those are the states that were stable in r²SCAN or might become so, and the hybrid hasn't tested any other charge. The valence-band top is the perfect cell's highest level, moved by r²SCAN's step from its k-point to the true top, and the gap of 3.2 eV is HSE06's by our DFT code. These values leave out spin–orbit coupling, which hardly changes the ground state's gap.", "As the Fermi level rises through the gap, the defect's charge goes from +3 to +1, then −1. (+3/+1) lies 1.95 eV above the valence-band top and 1.22 eV below the conduction-band bottom. It takes more than one electron at once (negative U), and there the charge +2 lies 0.33 eV higher. (+1/−1) lies 2.33 eV above the valence-band top and 0.84 eV below the conduction-band bottom. It takes more than one electron at once (negative U), and there the charge 0 lies 0.14 eV higher.", "Counting from the valence-band top, the study from r²SCAN's energies, in the same gap, has (+3/+1) at 1.85 eV; (+1/−1) at 2.26 eV.", "At a charge of −1, it has 3 Hf at 2.39 to 2.46 Å and 1 O at 2.49 Å, where N had 4 Hf at 2.11 to 2.27 Å (of which 1 Hf is now 2.94 Å away), and lies 0.7 Å off the site. At a charge of +1, it has 1 O at 1.82 Å, where N had 4 Hf at 2.11 to 2.27 Å (of which 4 Hf are now 2.42 to 3.43 Å away), and lies 1.1 Å off the site. At a charge of +3, it has 1 O at 1.76 Å and 1 N at 1.80 Å, where N had 4 Hf at 2.11 to 2.27 Å (of which 4 Hf are now 2.61 to 3.86 Å away), and lies 1.5 Å off the site.", "No charge more positive than +3 was calculated, though it may reach one, so a level may be missing. Only the nearest neighbours are listed, so longer bonds may be left out.", "HSE06 often makes so wide a gap too narrow, by a few tenths of an eV or, in the widest, by over 2 eV, so levels may lie further from one edge or both than is given, and one just inside the true gap may be missed.", "Another form of this crystal is 2 meV per atom lower, so this one may be unstable to a distortion that this supercell can't hold."], "on_the_method": {"known_error": "Only two deep acceptors' levels were checked, which were 0.06 and 0.13 eV deeper than measured."}}, "run_times": {"this_property": ["Our DFT code, r²SCAN single point (40 atoms, 3×3×3 k-mesh): 23 s on 16 vCPUs (AMD EPYC).", "Our DFT code, HSE06 single point with band energies (40 atoms, 3×3×3 k-mesh, bands at 1 k-point): 13 min on 32 vCPUs (Intel Xeon).", "Our DFT code, r²SCAN single point with band energies (40 atoms, 48 k-points, bands at 4 k-points): 51 s on 16 vCPUs (AMD EPYC).", "Our DFT code, r²SCAN DFPT Γ-point phonons, permittivity and Born charges with their ground state (40 atoms, 3×3×3 k-mesh, further k-points of its own for the field's response): 11 min on 16 vCPUs (AMD EPYC).", "pydefect, finite-size charge corrections, 22 runs: 2 to 3 s each on 4 vCPUs, summing to 55 s.", "Its runs, timed or not, include those on the perfect crystal, and the semilocal search for the defect's structures."]}}